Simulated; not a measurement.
{"formula": "Sr3Ca2Au2", "space_group": "C2/m", "property": "Bader charges", "method": {"name": "r²SCAN, with Bader's analysis of the density", "program": "our DFT code", "known_error": "In our tests on over 100 crystals, our DFT code's and VASP's mean charges of an element differed by 0.01 e in the median, and by about 0.3 e at most, in perchlorates, where our DFT code's match a calculation with all the electrons."}, "notes": ["Sites are numbered by element in the order of the structure's list, and are given only where an element's atoms differ by 0.05 e or more.", "A Bader charge is not an oxidation state: in a salt it's usually smaller, and in an alloy it also counts how the atoms share the space.", "Our own script averages the atoms' charges, and gives any maximum of the density on a bond between two like atoms of a non-metal or metalloid to those atoms.", "Electrons between the atoms, as in an electride, count as an atom's unless the density has a maximum there.", "The values leave out spin–orbit coupling."], "values": {"mean_charges_e": {"Sr": 1.09, "Ca": 0.96, "Au": -2.59}, "charges_of_unlike_sites_e": {"Sr1": 1.13, "Sr2": 1.07}, "mean_basin_volumes_Å3": {"Sr": 27.9, "Ca": 26.4, "Au": 58.5}}, "structure": {"cell": {"a": 13.965, "b": 4.208, "c": 9.326, "beta": 112.31}, "sites": [["Sr", "2a", 0, 0, 0], ["Sr", "4i", 0.1228, 0, 0.433], ["Ca", "4i", 0.3236, 0, 0.1731], ["Au", "4i", 0.3191, 0, 0.7918]], "relaxed_in": "r²SCAN", "starting_structure": "a calculated one from the Alexandria database"}, "ground_state": {"method": "r²SCAN", "program": "our DFT code", "energy_above_hull_meV_per_atom": 28, "magnetic_order": "none"}, "run_times": {"this_property": ["Our DFT code, r²SCAN single point with Bader charges (7 atoms, 441 k-points): 13 s on 16 vCPUs (AMD EPYC)."]}}